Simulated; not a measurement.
{"formula": "Sc2MnRh3", "space_group": "P-3m1", "property": "relaxed structure and formation energy", "method": {"name": "r²SCAN", "program": "dft", "known_error": "On magnetic metals in our tests, it missed measured formation enthalpies by 0.08 eV per atom and volumes by 2% on average. Its competing phases and elements may have used any of our builds. Put on one zero, their energies agreed within 0.13 meV per atom in nine of ten, but about one magnetic run in fifty ended in another state."}, "notes": ["A learned potential took the relaxation's first steps, and DFT finished it. No distortion of lower symmetry was looked for, except any that an order of spins or orbitals brings, so the crystal may be unstable against one.", "The hull is built from a list of measured and predicted phases of these elements, in the same method. Most of those were relaxed by a learned potential and then loosely by DFT, which in a few left the potential's cell as it was.", "In our tests the cohesive energies of 22 transition metals missed by 0.4 eV per atom on average, and a compound carries its elements' errors in proportion.", "The states at the Fermi level are averaged over about 0.1 eV.", "A label such as Rh1 counts that element's sites, in the structure's order.", "The formation energy is relative to hcp Sc (ferromagnetic in r²SCAN, unlike the real metal; the moments lower that metal by about 40 meV per Sc atom), antiferromagnetic δ-Mn (lower in r²SCAN than its usual form) and fcc Rh.", "r²SCAN can give a metal moments that are too large, or that the real one lacks, and can choose the wrong order."], "structure": {"cell": {"a": 4.461, "c": 5.444}, "sites": [["Sc", "2d", "1/3", "2/3", 0.3205], ["Mn", "1a", 0, 0, 0], ["Rh", "1b", 0, 0, 0.5], ["Rh", "2d", "1/3", "2/3", 0.8309]], "relaxed_in": "r²SCAN", "before_relaxation": {"source": "a guess, made by putting other elements into another crystal's structure, and relaxing or resizing it with learned potentials", "space_group": "P-3m1", "cell": {"a": 4.47, "c": 5.452}, "sites": [["Sc", "2d", "1/3", "2/3", 0.3225], ["Mn", "1a", 0, 0, 0], ["Rh", "1b", 0, 0, 0.5], ["Rh", "2d", "1/3", "2/3", 0.8345]]}}, "values": {"formation_energy_eV_per_atom": -0.905, "energy_above_hull_meV_per_atom": 0, "cohesive_energy_eV_per_atom": 5.51, "band_gap_eV": 0.0, "states_at_fermi_level_per_eV_per_atom": 0.26, "unenhanced_sommerfeld_coefficient_mJ_per_K2_per_mol_of_atoms": 0.61, "density_g_per_cm3": 8.03, "volume_Å3_per_atom": 15.64, "magnetic_order": "ferromagnetic", "kind_of_order_is_decided_in_this_method": true, "net_moment_μB_per_formula_unit": 4.56, "dimensions_of_bonding": 3, "is_polar": false, "nearest_neighbours_Å": {"Sc–Rh": 2.67, "Mn–Rh": 2.72}, "neighbours": {"Sc": "8 Rh at 2.67 to 2.78 Å, 3 Mn at 3.11 Å and 3 Sc at 3.23 Å", "Mn": "8 Rh (2 at 2.72 and 6 at 2.74 Å) and 6 Sc at 3.11 Å", "Rh1": "2 Mn at 2.72 Å, 6 Sc at 2.75 Å and 6 Rh at 3.14 Å", "Rh2": "5 Sc (1 at 2.67, 3 at 2.70 and 1 at 2.78 Å), 3 Mn at 2.74 Å and 6 Rh (3 at 3.14 and 3 at 3.17 Å)"}, "lowest_mixture_of_other_formulas": [{"formula": "Sc3MnRh4", "space_group": "R-3m", "share_of_atoms": 0.667, "formation_energy_eV_per_atom": -0.945, "structure_is_by_analogy": true}, {"formula": "ScMnRh2", "space_group": "P4/mmm", "share_of_atoms": 0.333, "formation_energy_eV_per_atom": -0.796, "structure_is_from": "OQMD"}], "energy_above_that_mixture_meV_per_atom": -10}, "notes_on_the_results": {"notes": ["Another structure of this formula, one from Alexandria in space group Cmmm, lies 12 meV per atom above the crystal.", "The relaxed crystal is itself among the listed phases, one built by analogy with a form of Sc₂Rh₃Cd.", "Its electrons could fill whole bands, but these overlap the next by at least 1.95 eV."]}, "run_times": {"relaxation_and_ground_state": ["The learned potential PET-OMat, first guess at the structure, which DFT may not use (6 atoms): 5 s on 4 vCPUs (Intel Xeon).", "r²SCAN single point, 7 runs (spin-polarised): from 10 s (6 atoms, 448 k-points, light settings) to 32 s (6 atoms, 972 k-points) on 4 vCPUs (Intel Xeon), summing to 2.1 min.", "r²SCAN single point, 4 runs (spin-polarised): from 11 s (12 atoms, 605 k-points) to 22 s (24 atoms, 128 k-points, light settings) on 16 vCPUs, summing to 62 s.", "r²SCAN relaxation, 2 runs (spin-polarised): 9 s (12 atoms, 243 k-points, 4 steps) and 10 s (6 atoms, 525 k-points, 5 steps) on 16 vCPUs (Intel Xeon).", "r²SCAN single point with band energies (6 atoms, 972 k-points, bands at 231 k-points, spin-polarised): 7 s on 16 vCPUs (AMD EPYC).", "Together these used 32 vCPU-minutes."]}}